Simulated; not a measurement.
{"formula": "V6NiPd", "space_group": "Pm-3", "property": "magnetic moments under pressure", "method": {"name": "r²SCAN, from cells of slightly less and more volume with the shape and atoms relaxed, at 0 K", "program": "dft", "known_error": "In our tests of r²SCAN on three strongly magnetic metals, the net moment's fall with pressure was within 12% of the measured one in two of them, but three times too small in YFe₂, and in 29 crystals whose d ln m/d ln V was 1 or more, another meta-GGA found no magnetic order in half, and typically differed by a factor of two in the rest."}, "notes": ["The remaining notes are on the crystal's structure and ground state.", "r²SCAN can give a metal moments that are too large, or that the real one lacks, and can choose the wrong order."], "caution": "Some of these results are doubtful; see the notes after them.", "values": {"log_moment_slope_with_log_volume": 5.96, "hydrostatic_bulk_modulus_GPa": 191}, "structure": {"cell": {"a": 4.723}, "sites": [["V", "6f", 0.2448, 0, 0.5], ["Ni", "1a", 0, 0, 0], ["Pd", "1b", 0.5, 0.5, 0.5]], "relaxed_in": "r²SCAN", "starting_structure": "a calculated one from the Open Quantum Materials Database"}, "ground_state": {"method": "r²SCAN", "program": "dft", "energy_above_hull_meV_per_atom": 15, "magnetic_order": "antiferromagnetic"}, "notes_on_the_results": {"notes": ["With 2% less and more volume (steps of 0.02 in ln V), and the shape and atoms relaxed, in the same magnetic order, the pressure changes by +4.02 and −3.63 GPa, which is a bulk modulus of 191 GPa.", "The integral of the spin density's size, which is 0.46 μB per atom, changes by −11.67% when squeezed and by +12.16% when stretched, so d ln m/d ln V is 5.96.", "Its elastic constants didn't settle whether the structure is mechanically stable, and these results are for it with its symmetry kept."]}, "run_times": {"this_property": ["r²SCAN relaxation in a fixed cell, 7 runs (8 atoms, 896 k-points, spin-polarised): from 55 s (2 steps) to 1.8 min (4 steps) on 16 vCPUs (AMD EPYC), summing to 8.9 min."]}}